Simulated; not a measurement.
{"formula": "CuGaTe2", "space_group": "R3m", "property": "optical response and colour of a metal", "method": {"name": "r²SCAN+rVV10", "program": "dft", "known_error": "In our tests on 21 metals, its reflectance near 633 nm missed the measured one by 4 percentage points in the median, but by 19 to 28 in copper, TiN and AuAl₂, and in an earlier test by 38 in VN."}, "notes": ["The spectrum is that of independent particles, without local fields or spin–orbit coupling. The free electrons' damping isn't calculated, but taken as 0.1 eV. The transitions between bands are smeared by 0.1 eV, and their lifetimes, which would smooth peaks and dips, are left out.", "A reflectance is a flat surface's at normal incidence, and the colour is that of its mirror reflection in daylight. They and ε are means over polarisations. The film is free-standing and has that mean ε, and the sunlight is AM1.5G. The sphere is far smaller than the wavelength, and a value for a range is a mean over photon energy. The dip is the lowest clear local minimum from 390 to 750 nm, and its place is only rough.", "r²SCAN+rVV10 puts the filled d bands of Cu too high, so any transitions from them begin too low, in a true metal by some tenths of an eV.", "The remaining notes are on the crystal's structure and ground state.", "r²SCAN+rVV10 puts Cu's and Ag's filled d levels too high, so such a compound's gap is typically 0.6 to 1.1 eV too narrow, and can close."], "caution": "Some of these results are doubtful; see the notes after them.", "structure": {"cell": {"a": 4.258, "c": 20.685}, "sites": [["Cu", "3a", 0, 0, 0], ["Ga", "3a", 0, 0, 0.4849], ["Te", "3a", 0, 0, 0.3617], ["Te", "3a", 0, 0, 0.8743]], "relaxed_in": "r²SCAN+rVV10", "starting_structure": "a calculated one from the Materials Project"}, "values": {"unscreened_plasma_energy_of_free_electrons_eV": null, "polarisation_of_plasmon_and_onset": "none, as they are those of the mean ε", "lowest_plasmon_eV": null, "interband_onset_eV": null, "reflectance_percent": {"450 nm": 35, "550 nm": 31, "633 nm": 29, "650 nm": 29}, "permittivity_at_633_nm": {"ε1": 8.5, "ε2": 4.5}, "dip_in_reflectance": {"wavelength_nm": 650, "reflectance_percent": 29}, "interband_ε2": {"0.5 eV": 6.5, "0.75 eV": 4.0, "1 eV": 5.0, "1.25 eV": 6.9, "1.5 eV": 7.4, "2 eV": 4.4, "3 eV": 8.8, "5 eV": 11}, "colour_CIELAB": {"L*": 62, "a*": -1, "b*": -6, "C*": 6}, "sunlight_absorbed_by_an_opaque_piece_percent": 68, "daylight_through_a_10_nm_film_percent": 55, "width_of_hyperbolic_range_eV": 0.0, "absorption_of_a_small_sphere_in_water_um2_per_um3": {"400 to 700 nm": 6.9, "700 to 1350 nm": 4.2}, "mean_interband_ε2_from_800_to_2500_nm": 5.7}, "ground_state": {"method": "r²SCAN+rVV10", "program": "dft", "energy_above_hull_meV_per_atom": 61, "magnetic_order": "none"}, "notes_on_the_results": {"notes": ["In this method it is a semimetal, whose few free carriers depend on how the Fermi level is smeared. Their plasma energy comes out about 1.4 eV (1.4 across c and 1.2 along c), which is too rough to count as a value, and the plasmon gets none either.", "Up to 8 eV, the mean ε₂ of the transitions between bands has local peaks of 8.1 at 1.4 eV and 15 at 4.7 eV. It is already over 1 at 0.3 eV, the lowest energy that is looked at, so no onset is given.", "At 633 nm, depending on the polarisation, it reflects 26% across c and 33% along c, a contrast of 6 points by the unrounded values.", "Between 0.5 and 5 eV, a small sphere of it in water absorbs with its most prominent peak at 0.56 eV, where its cross-section for each volume is 5.0 μm² per μm³ and ε is −0.04 + 7.0i for the polarisation that absorbs most. By 5 eV that cross-section has risen further, to 50. The sphere's plasmon needs ε₁ near −3.5 and a small ε₂.", "From 0.34 eV to 0.56 eV, ε₁ is negative for one polarisation and positive for another, and that is the widest of several such stretches. But to count as hyperbolic it has to be larger in size than ε₂ in both, and no such range is 0.05 eV wide. Within that stretch it comes nearest at 0.38 eV, where ε is −6.9 + 15i across c and 3.3 + 7.4i along c.", "The remaining notes are on the crystal's structure and ground state.", "The crystal lies 61 meV per atom above another structure of this formula, a measured one (COD 1542204) in space group I-42d."]}, "run_times": {"this_property": ["r²SCAN+rVV10 single point with independent-particle optics (4 atoms, 500 k-points, 31 empty bands): 29 min on 4 vCPUs (AMD EPYC)."]}}